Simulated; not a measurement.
{"formula": "La2ZnSb", "space_group": "Amm2", "property": "plasma frequency and Fermi velocity", "method": {"name": "r²SCAN+rVV10", "program": "The DFT code and BoltzTraP2 26.3.1", "known_error": "In our tests on 28 metals, its plasma frequencies missed the measured ones by 13% in the median and were mostly too high, most of all in the magnets Fe and FeSn, at 1.7 and 2.6 times the measured."}, "notes": ["BoltzTraP2 interpolated the bands from 168 irreducible k-points. The sums over the Fermi surface are at 300 K, without spin–orbit coupling. The plasma frequency is Drude's, unscreened. All electrons are taken to have one mean free path λ, which isn't calculated. Correlations that make electrons heavier are left out.", "These are the figures of the magnetic order that is given, and can change much with that order.", "The remaining notes are on the crystal's structure and ground state.", "r²SCAN+rVV10 can give a metal moments that are too large, or that the real one lacks, and can choose the wrong order."], "values": {"plasma_frequency_eV": 2.2, "rms_fermi_velocity_1e5_m_per_s": 2.63, "resistivity_times_mean_free_path_1e-16_ohm_m2": 30.0, "lowest_plasma_frequency_eV": 1.44, "highest_plasma_frequency_eV": 3.14, "resistivity_times_mean_free_path_along_best_axis_1e-16_ohm_m2": 16.4, "resistivity_times_mean_free_path_along_worst_axis_1e-16_ohm_m2": 63.4}, "structure": {"cell": {"a": 4.35, "b": 4.566, "c": 11.868}, "sites": [["La", "2a", 0, 0, 0], ["La", "2b", 0.5, 0, 0.2908], ["Zn", "2a", 0, 0, 0.7306], ["Sb", "2b", 0.5, 0, 0.5771]], "relaxed_in": "r²SCAN+rVV10", "starting_structure": "a calculated one from the Alexandria database"}, "ground_state": {"method": "r²SCAN+rVV10", "program": "dft", "energy_above_hull_meV_per_atom": 80, "magnetic_order": "antiferromagnetic"}, "notes_on_the_results": {"notes": ["The plasma frequency is 3.14 eV along a, 1.63 along c and 1.44 along b, with a root mean square of 2.20. On their own k-mesh, these sums have 0.80 states per eV and atom at the Fermi level.", "The resistivity times λ is 16.4 × 10⁻¹⁶ Ω m² along a, 43.2 along c and 63.4 along b, with a harmonic mean of 30.0."]}, "run_times": {"this_property": ["r²SCAN+rVV10 single point with band energies, 3 runs (8 atoms, 880 k-points, spin-polarised): from 31 s (bands at 72 k-points) to 54 s (bands at 320 k-points) on 16 vCPUs (AMD EPYC), summing to 2.0 min.", "BoltzTraP2, band interpolation and Boltzmann transport, 2 runs (8 atoms, 10 bands): 4 s (72 irreducible k-points) and 4 s (168 irreducible k-points) on 4 vCPUs (AMD EPYC).", "Together these used 33 vCPU-minutes."]}}